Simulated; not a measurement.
{"formula": "SrEuAmNbO6", "space_group": "P-1", "property": "relaxed structure and formation energy", "method": {"name": "r²SCAN", "program": "dft", "known_error": "On compounds of Pa to Cm in our tests, with or without rVV10, it missed over 50 measured formation enthalpies by 0.07 to 0.08 eV per atom and 147 volumes by 2.2% on average."}, "notes": ["DFT took every step of the relaxation. No distortion of lower symmetry was looked for, except any that an order of spins or orbitals brings, so the crystal may be unstable against one.", "The values with spin–orbit coupling rest on a further run, with no atom moved and the spins started along c. All the others leave it out. With Pa to Cm we haven't tested the coupling's effect on the formation energy against measurement, and it can differ much between functionals and between programs.", "The hull is built from a list of measured and predicted phases of these elements, in the same method. Most of those were relaxed by a learned potential and then loosely by DFT, which in a few left the potential's cell as it was.", "In our tests the cohesive energies of 22 transition metals missed by 0.4 eV per atom on average, and a compound carries its elements' errors in proportion.", "In our tests the cohesive energies of Th to Cm missed by up to 1 eV per atom.", "The density takes Am's mass number as 243.", "A label such as Am1 counts that element's sites, in the structure's order.", "Our list of phases has no other structure of this formula, so none was compared.", "Nearly all the compounds of Am from which the hull is built are copies of like elements' compounds, so a missing competing phase is likelier than usual.", "r²SCAN can make the volume of a compound of divalent Eu 5% too small.", "A partly filled 5f shell has several states in r²SCAN, and a calculation can end in one that is up to 0.1 eV per atom above the lowest, with another gap and another ranking of the magnetic orders. In our tests against measurement, r²SCAN bound trivalent americium too weakly, by about 0.8 eV for each Am atom, and tetravalent by 0.4. So it can make americium divalent where it really isn't.", "The moments on americium are the spins alone, without the orbital moment. In trivalent americium, the usual kind, the orbital moment cancels the spin, so americium may really have no moment.", "Americium has no stable isotope, so this crystal is radioactive.", "r²SCAN can choose the wrong magnetic order, or give one to a crystal that really has none."], "caution": "Some of these results are doubtful; see the notes after them.", "values": {"formation_energy_eV_per_atom": -3.187, "energy_above_hull_meV_per_atom": 11, "cohesive_energy_eV_per_atom": 6.16, "band_gap_eV": 0.08, "gap_is_direct": false, "least_direct_gap_eV": 0.11, "density_g_per_cm3": 7.68, "volume_Å3_per_atom": 14.51, "magnetic_order": "ferromagnetic", "kind_of_order_is_decided_in_this_method": false, "net_moment_μB_per_formula_unit": 13.0, "formation_energy_with_spin_orbit_eV_per_atom": -3.203, "band_gap_with_spin_orbit_eV": 0.07, "dimensions_of_bonding": 3, "is_polar": false, "nearest_neighbours_Å": {"Nb–O": 2.0, "Am–O": 2.31, "Eu–O": 2.42, "Sr–O": 2.48}, "neighbours": {"Sr": "8 O at 2.48 to 3.09 Å [1 more O at 3.46 Å]", "Eu": "8 O at 2.42 to 3.01 Å [1 more O at 3.51 Å]", "Am1 and Am2": "6 O at 2.31 to 2.38 Å [AmO₆ octahedron, angles 84 to 96°]", "Nb1 and Nb2": "6 O at 2.00 to 2.02 Å [NbO₆ octahedron]", "O1 and O6": "1 Nb at 2.00 to 2.02 Å, 1 Am at 2.35 to 2.37 Å, 1 Eu at 2.42 to 2.50 Å and 1 Sr at 2.48 to 2.60 Å", "O2 and O3": "1 Nb at 2.00 to 2.01 Å, 1 Am at 2.31 to 2.36 Å, 2 Sr (1 at 2.50 and 1 at 2.89 to 3.09 Å) and 1 Eu at 2.67 to 2.80 Å", "O4 and O5": "1 Nb at 2.01 to 2.02 Å, 1 Am at 2.34 to 2.38 Å, 2 Eu (1 at 2.45 to 2.47 and 1 at 3.00 to 3.01 Å) and 1 Sr at 2.75 to 2.76 Å"}, "shortest_distances_of_other_pairs_Å": {"Sr–Am": 3.39, "Eu–Nb": 3.41, "Eu–Am": 3.42, "Sr–Nb": 3.45}, "lowest_mixture_of_other_formulas": [{"formula": "Eu3NbO6", "space_group": "P2_1/c", "share_of_atoms": 0.333, "formation_energy_eV_per_atom": -3.247, "structure_is_from": "the Materials Project"}, {"formula": "Am2O3", "space_group": "Ia-3", "share_of_atoms": 0.25, "formation_energy_eV_per_atom": -3.215}, {"formula": "Sr4Nb2O9", "space_group": "P6_3/m", "share_of_atoms": 0.25, "formation_energy_eV_per_atom": -3.182, "structure_is_from": "the Materials Project"}, {"formula": "SrNbO3", "space_group": "Pnma", "share_of_atoms": 0.167, "formation_energy_eV_per_atom": -3.095, "structure_is_from": "the Materials Project"}], "energy_above_that_mixture_meV_per_atom": 11}, "structure": {"cell": {"a": 5.821, "b": 5.998, "c": 8.314, "alpha": 90.29, "beta": 90.13, "gamma": 90.36}, "sites": [["Sr", "2i", 0.0115, 0.5475, 0.7538], ["Eu", "2i", 0.4829, 0.049, 0.7493], ["Am", "1a", 0, 0, 0], ["Am", "1h", 0.5, 0.5, 0.5], ["Nb", "1b", 0, 0, 0.5], ["Nb", "1e", 0.5, 0.5, 0], ["O", "2i", 0.1135, 0.0388, 0.273], ["O", "2i", 0.1847, 0.2697, 0.5651], ["O", "2i", 0.2196, 0.3152, 0.9557], ["O", "2i", 0.273, 0.8112, 0.5536], ["O", "2i", 0.3252, 0.7774, 0.9389], ["O", "2i", 0.403, 0.5492, 0.2284]], "relaxed_in": "r²SCAN", "before_relaxation": {"source": "a guess, made by putting other elements into another crystal's structure, with its cell estimated from like compounds, by learned potentials and a fit to DFT's volumes", "space_group": "P-1", "cell": {"a": 5.829, "b": 5.982, "c": 8.346, "alpha": 90.28, "beta": 90.57, "gamma": 90}, "sites": [["Sr", "2i", 0.0108, 0.5468, 0.7503], ["Eu", "2i", 0.487, 0.0514, 0.7507], ["Am", "1a", 0, 0, 0], ["Am", "1h", 0.5, 0.5, 0.5], ["Nb", "1b", 0, 0, 0.5], ["Nb", "1e", 0.5, 0.5, 0], ["O", "2i", 0.1038, 0.0314, 0.2687], ["O", "2i", 0.184, 0.2794, 0.5547], ["O", "2i", 0.2207, 0.3108, 0.949], ["O", "2i", 0.2804, 0.8137, 0.5542], ["O", "2i", 0.3196, 0.7825, 0.9441], ["O", "2i", 0.4055, 0.5388, 0.2319]]}}, "notes_on_the_results": {"notes": ["Through its 8 O, Sr shares faces with 1 Am and 1 Nb, edges with 2 Sr, 2 Eu, 2 Am and 2 Nb, and corners with 6 Eu, 1 Am and 1 Nb. Through its 8 O, Eu shares faces with 1 Am and 1 Nb, edges with 2 Sr, 2 Eu, 2 Am and 2 Nb, and corners with 6 Sr, 1 Am and 1 Nb. Through its 6 O, Am1 shares faces with 2 Sr, edges with 4 Eu, and corners with 2 Sr and 6 Nb. Through its 6 O, Am2 shares faces with 2 Eu, edges with 4 Sr, and corners with 2 Eu and 6 Nb. Through its 6 O, Nb1 shares faces with 2 Sr, edges with 4 Eu, and corners with 2 Sr and 6 Am. Through its 6 O, Nb2 shares faces with 2 Eu, edges with 4 Sr, and corners with 2 Eu and 6 Am.", "The formation energy is relative to fcc Sr (ferromagnetic in r²SCAN, unlike the real metal; the moments lower that metal by about 8 meV per Sr atom), distorted bcc Eu (antiferromagnetic in r²SCAN), distorted double hcp Am (antiferromagnetic in r²SCAN, unlike the real metal), bcc Nb and O₂ molecules.", "The relaxed crystal is itself among the listed phases, one built by analogy with a form of SrSmEuNbO₆.", "The magnetic order is undecided, since the lowest states are too close to rank with confidence.", "The band gap is indirect, from the zone-boundary point k = (0.5, −0.5, 0) to the zone-boundary point k = (0.5, 0, −0.5). Both edges of the gap belong to the majority spin. The least direct gap within one spin lies at a point near k = (−0.45, 0.04, 0.37). r²SCAN puts europium's filled 4f states too high, so the real gap may be much wider than r²SCAN's. r²SCAN puts the filled 5f levels of americium too high and the empty ones too low, so the real gap may be much wider than r²SCAN's, as it was by 1.5 to 2 eV in our tests of three dioxides. Here k is in the reciprocal axes of the conventional cell.", "Spin–orbit coupling changes the gap by at most a third, and on average narrows the direct gaps by under a third of the least one, so the bands are taken not to be inverted by it."]}, "run_times": {"relaxation_and_ground_state": ["r²SCAN single point, 23 runs (spin-polarised): from 48 s (20 atoms, 96 k-points, light settings) to 59 min (40 atoms, 48 k-points, light settings) on 16 vCPUs, summing to 2.5 h.", "r²SCAN single point (20 atoms, 300 k-points, spin-polarised): 16 min on 32 vCPUs (Intel Xeon).", "r²SCAN relaxation, with its SCF unconverged, 2 runs (20 atoms, spin-polarised): 3.3 min (140 k-points) and 21 min (300 k-points) on 16 vCPUs.", "r²SCAN relaxation, 2 runs (20 atoms, spin-polarised): 33 min (140 k-points, 10 steps) and 1.9 h (300 k-points, 9 steps) on 32 vCPUs (Intel Xeon).", "r²SCAN relaxation (40 atoms, 80 k-points, spin-polarised, 8 steps): 76 min on 16 vCPUs (Intel Xeon).", "r²SCAN single point, with its SCF unconverged (20 atoms, 300 k-points, spin-polarised): 15 min on 16 vCPUs (Intel Xeon).", "r²SCAN single point with band energies, 4 runs (20 atoms, spin-polarised): from 1.9 min (96 k-points, bands at 20 k-points) to 10 min (300 k-points, bands at 197 k-points) on 16 vCPUs (Intel Xeon), summing to 26 min.", "r²SCAN+SOC single point with band energies, 2 runs (20 atoms, 96 k-points): 18 min (bands at 20 k-points) and 65 min (with a search for the band edges over many further k-points) on 16 vCPUs (Intel Xeon).", "Together these used 186 vCPU-hours."]}}